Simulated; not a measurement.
{"formula": "LaRh4Bi12", "space_group": "Im-3", "property": "optical response and colour of a metal", "method": {"name": "r²SCAN+rVV10", "program": "dft", "known_error": "In our tests on 21 metals, its reflectance near 633 nm missed the measured one by 4 percentage points in the median, but by 19 to 28 in copper, TiN and AuAl₂, and in an earlier test by 38 in VN."}, "notes": ["The spectrum is that of independent particles, without local fields or spin–orbit coupling. The free electrons' damping isn't calculated, but taken as 0.1 eV. The transitions between bands are smeared by 0.1 eV, and their lifetimes, which would smooth peaks and dips, are left out.", "A reflectance is a flat surface's at normal incidence, and the colour is that of its mirror reflection in daylight. They and ε are means over polarisations. The film is free-standing and has that mean ε, and the sunlight is AM1.5G. The sphere is far smaller than the wavelength, and a value for a range is a mean over photon energy.", "r²SCAN+rVV10 misplaces the f levels of La, so the transitions from or to them are unreliable.", "The lowest plasmon is taken as the first energy at which ε₁ rises through zero with an ε₂ under 2, or under 5 if that zero is sharp. The strongest peak of energy loss can lie far higher. Over 8 eV ε₁ often grazes zero, so the plasmon can be many eV wide, and another zero could have counted. Its energy hasn't been tested against measurement."], "caution": "The crystal's structure or ground state is in some doubt; see the notes after the results.", "structure": {"cell": {"a": 9.736}, "sites": [["La", "2a", 0, 0, 0], ["Rh", "8c", 0.25, 0.25, 0.25], ["Bi", "24g", 0, 0.1591, 0.3344]], "relaxed_in": "r²SCAN+rVV10", "starting_structure": "a calculated one from the Alexandria database"}, "values": {"unscreened_plasma_energy_of_free_electrons_eV": 2.47, "lowest_plasmon_eV": 14.35, "interband_onset_eV": null, "reflectance_percent": {"450 nm": 60, "550 nm": 62, "633 nm": 64, "650 nm": 63}, "permittivity_at_633_nm": {"ε1": -4.2, "ε2": 34}, "interband_ε2": {"0.5 eV": 52, "0.75 eV": 31, "1 eV": 42, "1.25 eV": 48, "1.5 eV": 37, "2 eV": 33, "3 eV": 16, "5 eV": 6.6}, "plasmonic_quality_−ε1/ε2_at_633_nm": 0.12, "colour_CIELAB": {"L*": 83, "a*": 1, "b*": 3, "C*": 3}, "sunlight_absorbed_by_an_opaque_piece_percent": 38, "daylight_through_a_10_nm_film_percent": 16, "absorption_of_a_small_sphere_in_water_um2_per_um3": {"400 to 700 nm": 12, "700 to 1350 nm": 3.3}, "mean_interband_ε2_from_800_to_2500_nm": 40}, "ground_state": {"method": "r²SCAN+rVV10", "program": "dft", "energy_above_hull_meV_per_atom": 34, "magnetic_order": "none"}, "notes_on_the_results": {"notes": ["The mean ε₁ first rises through zero at 0.63 eV, but with an ε₂ of 39 that is too damped to count as a plasmon. The lowest zero that is sharp, or has little loss, is the plasmon at 14.35 eV.", "Up to 8 eV, the mean ε₂ of the transitions between bands has a local peak of 49 at 1.2 eV. It is already over 1 at 0.3 eV, the lowest energy that is looked at, so no onset is given. A clear window, in which it stays under 1 just above the plasmon, is looked for only where the plasmon lies under 5 eV.", "The absorption of a small sphere of it in water has no strong, clear peak between 0.5 and 5 eV, but rises to 77 μm² per μm³ by 5 eV. The sphere's plasmon needs ε₁ near −3.5 and a small ε₂.", "The remaining notes are on the crystal's structure and ground state.", "Spin–orbit coupling takes the ground state's density of states at the Fermi level from 0.56 to 0.73 per eV per atom. So large a change may come from a sharp peak, and is then unreliable."]}, "run_times": {"this_property": ["r²SCAN+rVV10 single point with independent-particle optics (17 atoms, 5×5×5 k-mesh, 289 bands, k·p interpolation between the k-points): 2.9 min on 4 vCPUs (Intel Xeon)."]}}